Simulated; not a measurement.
{"step": "AlCl3* → AlCl2* + Cl*", "covered_by": "dmbd*, 3 in the cell, or 1.9 a nm²", "abbreviations": {"dmbd": "2,3-dimethylbutadiene, C6H10"}, "face": "RuAl(100)", "about": "Part of a network of reactions for the thermal atomic layer deposition of RuAl on itself. The slab was cut from the crystal at rev-vdW-DF2's lattice (a = 2.993 Å), and is 8.8 Å thick, with its lowest 57% of atoms held and Al outermost. In rev-vdW-DF2 it had the lowest surface energy of 8 endings of 5 low-index faces that aren't polar, each in its smallest cell, at chemical potentials midway between those of the film's equilibria with its two neighbouring solids. In rev-vdW-DF2's tests of this slab with Cl, CO and an adatom, a finer k-mesh than the energies' moved an energy of adsorption by up to 0.02 eV (0.9%), a wider cell (where the site was the same) by 0.02 eV (0.9%), and more held layers by 0.02 eV (1.2%), where the percentages are of those energies' mean size.", "method": "Plane-wave PAW DFT in our DFT code. rev-vdW-DF2 made the structures and vibrations, from starts that learned potentials proposed, and r²SCAN+rVV10, optB88-vdW and RPBE are single points on those structures. optB88-vdW is close kin to rev-vdW-DF2, so their agreement shows little. RPBE has no dispersion, so it binds large fragments too weakly, to the slab and to each other. A star marks what is adsorbed. Energies are electronic, with no zero-point energy unless they say so. PET-MAD ran with D3 dispersion. The slab is Al72Ru54, with its lowest 72 atoms held, in a cell of 1.61 nm² by 27.5 Å, with a dipole correction. Its k-mesh is 2×2 shifted for structures and 3×3 for energies, which are extrapolated from a Gaussian smearing of 0.2 eV. Each energy had a search for lower electronic states. rev-vdW-DF2's also tested for a magnet, and the other methods have spin only where it found one. In a bond or a structure the slab's atoms are marked (s) and the layer's (l), and z is from the slab's highest atom under the layer alone. Atoms count as bonded within 1.22 times the sum of their covalent radii plus 0.1 Å, and hollows of different stacking aren't told apart. Wavenumbers are with the slab held still, so by the reduced mass the stretch of a bond to one of its atoms is too low, by up to about half where that atom is much the lighter. The layer is held still too, so the stretch of a heavy atom's bond to one of its light atoms can be several times too low. The layer's copies are spectators, and whatever the equation names is added to them. Every structure has that same count, which stay whole on the slab but are arranged anew, and its energy is taken against the layer alone, as its own search arranged it, which needn't be the lowest way. What is added can squeeze the spectators into the rest of a small cell, which can cost more than on a wide face at this coverage. Only a metal atom that is added, bare or in a complex, may bond to spectators, and not if one of its ligands is their like. Any other bond to one counts as another species, and so as another step. Whether such a layer would form, or last at a process's temperature, isn't tested here. Each reactant and product is at its lowest found, in a cell of its own with the whole layer. But AlCl3* was sought by landing the free molecule, so a lower form may lie behind a barrier. A path may pass through such a form, and the values still count from the given one.", "the_layer_alone_in_rev-vdW-DF2": {"copies_by_their_bonds": {"C to 1 Al (×3)": 2, "C to 1 Al (×2)": 1}}, "search": "The learned potential PET-MAD began 18 scans and 40 guesses with the bonds half made, tried tops in 64 further arrangements of the spectators, and refined the lowest. DFT tried 2 of its lowest paths, and a lower one may exist. Moves between sites, of the spectators too, are taken to be faster than the step.", "known_errors": ["Against 15 barriers of small molecules on Ru, Rh, Ir and NiAl, derived from measurements (three are those of functionals that match molecular beams, one of them RPBE), the mean absolute error was 0.41 eV (46% of the mean size) in rev-vdW-DF2, 0.50 (55%) in r²SCAN+rVV10, 0.35 (39%) in optB88-vdW and 0.16 (18%) in RPBE. On average rev-vdW-DF2 put the 7 from the gas 0.56 eV (77%) too low, the 5 splittings on the surface 0.29 eV (31%) too low and the 3 recombinations 0.28 eV (22%) too high. In rev-vdW-DF2, 29 differences between them of over 0.2 eV (0.87 on average) were 58% off, and 86% had the right sign. So rev-vdW-DF2 missed our pass mark (0.2 eV and 25%, with differences under 50% off and 85% right in sign). RPBE met it. Trends between faces are barely tested. No measured case had a halogen, a precursor or a large ligand, or was on Mo or a silicide.", "In all 26 whole reactions that were checked against tabulated enthalpies (of metal halides, carbonyls and RuO₄), all four methods put the way from the gaseous precursor to the film too far uphill, by a mean 1.6 to 1.9 eV a molecule (47% to 57% of the mean size). Their spread doesn't show this error, and how it's shared among the steps is unknown.", "That check is of clean faces. Among spectators only two values were checked, water's binding among O on Ru and CO's barrier to burning among O on Rh (with 0.44 of a layer, against the measured 0.5), and the mean absolute error was 0.18 eV (20% of the mean size) in rev-vdW-DF2, 0.33 (37%) in r²SCAN+rVV10, 0.18 (21%) in optB88-vdW and 0.27 (30%) in RPBE. These are too few for a pass.", "A lower arrangement may exist. A fragment that is no step's reactant has seldom had such a start.", "Of 161 random states and tops on covered faces, a search twice as long from another seed found one lower by over 0.1 eV for 29 (18%), by 1.12 eV at most, and only a higher one for 25. It found one for 1 of the 2 that had none.", "In 14 random cases with no spin in the narrower cells, VASP's r²SCAN+rVV10 gave the saddles' heights over their two ends within 0.008 eV of this program's on average (1.0% of their mean size), and 0.04 eV at worst."], "outcome": "The top is a saddle that was converged on DFT's forces, with a negative curvature along its mode. DFT relaxations from its two sides gave the structures before and after it. Those could stop at 0.05 eV/Å, so either may be a shelf and no true minimum.", "top_above_the_reactants_eV": {"covered": {"rev-vdW-DF2": 1.05, "r²SCAN+rVV10": 1.16, "optB88-vdW": 1.05, "RPBE": 1.18, "range": "0.13 eV, 12% of their mean size (0.11 eV without RPBE)"}, "clean": {"rev-vdW-DF2": 0.57, "r²SCAN+rVV10": 0.69, "optB88-vdW": 0.54, "RPBE": 0.51}}, "top_above_the_free_molecule_eV": {"covered": {"rev-vdW-DF2": -1.45, "r²SCAN+rVV10": -1.47, "optB88-vdW": -1.53, "RPBE": 0.04, "range": "1.57 eV, 140% of their mean size (0.08 eV without RPBE)", "signs": "differ, but only by RPBE's"}, "clean": {"rev-vdW-DF2": -1.98, "r²SCAN+rVV10": -1.97, "optB88-vdW": -2.03, "RPBE": -1.16}}, "rise_of_the_top_from_the_clean_face_eV": {"rev-vdW-DF2": 0.53, "r²SCAN+rVV10": 0.5, "optB88-vdW": 0.5, "RPBE": 1.2, "range": "0.70 eV, 103% of their mean size (0.03 eV without RPBE)", "signs": "agree"}, "entrance": "PET-MAD pressed the molecule through the layer onto the slab and lifted it off in several ways, and DFT relaxed only the highest point of the lowest one or two, with the height of its centre held and springs that keep its bonds from stretching far, which can raise it. A point whose layer then moved by over 0.8 Å is passed over, so the easiest way in may be lower. It lay 5.0 Å from the slab, and at -0.25 eV against the free molecule in rev-vdW-DF2. So no clear barrier over the gas was seen, but the potential may hide one further in. The layer moved by up to 0.5 Å in that relaxation, so a point further in may lie higher.", "rates": {"about": "By transition-state theory, at kT/h over the highest in free energy of the top and the two sides, with no tunnelling, diffusion or count of equivalent paths. Where two fragments meet, a constant is per site, and is to be multiplied by both coverages. The adsorbate's atoms vibrate harmonically on a rigid slab, with imaginary modes and those under 50 cm⁻¹ raised to that, which understates the entropy of what is loosely bound. They leave out the layer's own vibrations and the entropy of its arrangements. The products apart have no energy here, so no rise to them is counted.", "°C": [200, 300, 400], "forward": {"rev-vdW-DF2_zero_point_change_to_the_top_eV": -0.02, "rev-vdW-DF2_prefactor_over_the_top_at_300_°C_per_s": "4.9e+12", "log10_rate_constant_per_s": {"rev-vdW-DF2": [1.7, 3.6, 5.0], "r²SCAN+rVV10": [0.5, 2.7, 4.2], "optB88-vdW": [1.7, 3.6, 5.0], "RPBE": [0.3, 2.5, 4.0], "range": [1.4, 1.1, 1.0], "range_without_RPBE": [1.2, 0.9, 0.8]}}, "from_the_gas": {"about": "Of an ideal gas that is trapped at every collision, and then either leaves or takes this step, on 15 sites a nm². It assumes a free way to where the path begins, which may be a ready hole in the layer, so the real chance may be orders of magnitude lower.", "collisions_per_site_and_s_at_10_Pa": [7000.0, 6400.0, 5900.0], "log10_chance_per_collision_if_the_way_in_is_free": {"rev-vdW-DF2": [0.0, 0.0, 0.0], "r²SCAN+rVV10": [0.0, 0.0, 0.0], "optB88-vdW": [0.0, 0.0, 0.0], "RPBE": [-5.6, -5.3, -5.1], "range": [5.6, 5.3, 5.1], "range_without_RPBE": [0.0, 0.0, 0.0]}}}, "in_rev-vdW-DF2": {"apart": {"AlCl3*": "Al to 4 Al and 1 Ru; Cl to 1 Al (×3)"}, "along_the_path": {"before": {"eV_against_the_top_on_the_structures_mesh": -0.91, "parting_Al1–Cl3_Å": 2.3, "bonded": "Al to 4 Al and 1 Ru; Cl to 1 Al (×2)"}, "top": {"eV_against_the_top_on_the_structures_mesh": 0.0, "parting_Al1–Cl3_Å": 4.21, "bonded": "Al to 4 Al and 1 Ru; Cl to 2 Al; Cl to 1 Al"}, "after": {"eV_against_the_top_on_the_structures_mesh": -0.01, "parting_Al1–Cl3_Å": 4.34, "bonded": "Al to 4 Al and 1 Ru; Cl to 2 Al; Cl to 1 Al"}}, "at_the_top": {"bonds_to_the_slab_Å": {"Al1–Ru(s)": [2.39], "Al1–Al(s)": [2.75, 2.86, 2.88, 2.96], "Cl3–Al(s)": [2.36, 2.76], "Cl4–Al(s)": [2.47]}, "own_bonds_Å": {"Al1–Cl2": 2.13, "Al1–Cl4": 2.27}, "bader_charge_e": -0.61, "bader_charges_e": {"Al1": 1.89, "Cl2": -0.8, "Cl3": -0.83, "Cl4": -0.87}, "work_function_eV": {"the_layer_alone": 3.53, "with_it": 3.98}, "wavenumbers_cm-1": "20 41 84 99 136 138 161 165 213 215 365 515", "to_the_nearest_spectators_Å": ["Cl3–H(l) 2.45", "Cl2–H(l) 2.70", "Cl3–H(l) 3.63"], "structure_Å": "Al1 0.00 0.00 1.43; Cl2 -1.22 -0.03 3.18; Cl3 2.67 -3.22 1.85; Cl4 2.09 0.15 2.32; Ru(s) -0.06 0.00 -0.96; Al(s) -0.10 2.32 -0.26; Al(s) -2.39 -0.04 -0.31; Al(s) -0.14 -2.32 -0.24; Al(s) 2.27 0.03 -0.13; Al(s) 4.13 -2.20 -0.25; Al(s) 2.08 -4.18 -0.22; H(l) 3.00 -5.63 2.17; H(l) -3.56 -0.87 2.14; H(l) 5.84 -4.86 2.51"}}, "notes": ["Some of the clean face's values are from a cell of another width.", "The clean face's top is no saddle."], "doubts": ["Some of these results are doubtful; see the notes after them."], "notes_on_the_results": {"doubts": ["On a rigid slab the saddle has no imaginary mode, so its lowest one is left out of the rates."]}, "run_times": ["a search for a fragment's layers with the learned potential PET-MAD (270 atoms): 7,916 s on 16 vCPUs (AMD EPYC).", "anneals by molecular dynamics, and relaxations with a learned potential, and not DFT (174 atoms): 69 s on one shared H100.", "relaxations with a learned potential, and not DFT (174 atoms): 2 s on one shared H100.", "rev-vdW-DF2 relaxation of a slab in our DFT code, 5 runs (174 atoms): 288 to 465 s each on 16 vCPUs (AMD EPYC).", "rev-vdW-DF2 single point on a slab in our DFT code, with a search for lower electronic states, 3 runs (174 to 178 atoms): 55 to 476 s each on 16 vCPUs (AMD EPYC).", "a search for a fragment's poses with the learned potential PET-MAD (130 atoms): 693 s on 16 vCPUs (AMD EPYC).", "a search for a step's saddles with the learned potential PET-MAD, 2 runs (130 to 178 atoms): 1,256 to 3,469 s each on 16 vCPUs (AMD EPYC).", "a search for a fragment's poses among spectators with the learned potential PET-MAD (178 atoms): 1,538 s on 16 vCPUs (AMD EPYC).", "rev-vdW-DF2 search for a saddle and its ends in our DFT code, with the learned potential PET-MAD choosing the steps (178 atoms): 746 s on 16 vCPUs (AMD EPYC).", "r²SCAN+rVV10 single point on a slab in our DFT code, with a search for lower electronic states, 2 runs (174 to 178 atoms): 225 to 285 s each on 16 vCPUs (AMD EPYC).", "optB88-vdW single point on a slab in our DFT code, with a search for lower electronic states, 2 runs (174 to 178 atoms): 79 to 110 s each on 16 vCPUs (AMD EPYC).", "RPBE single point on a slab in our DFT code, with a search for lower electronic states, 2 runs (174 to 178 atoms): 75 to 84 s each on 16 vCPUs (AMD EPYC).", "rev-vdW-DF2 force constants of an adsorbate by finite differences in our DFT code (178 atoms): 571 s on 16 vCPUs (AMD EPYC)."]}